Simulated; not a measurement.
{"formula": "Pd8As2P", "space_group": "C2/m", "property": "optical response and colour of a metal", "method": {"name": "r²SCAN", "program": "dft", "known_error": "In our tests on 21 metals, its reflectance near 633 nm missed the measured one by 4 percentage points in the median, but by 19 to 28 in copper, TiN and AuAl₂, and in an earlier test by 38 in VN."}, "notes": ["The spectrum is that of independent particles, without local fields or spin–orbit coupling. The free electrons' damping isn't calculated, but taken as 0.1 eV. The transitions between bands are smeared by 0.1 eV, and their lifetimes, which would smooth peaks and dips, are left out.", "A reflectance is a flat surface's at normal incidence, and the colour is that of its mirror reflection in daylight. They and ε are means over polarisations. The film is free-standing and has that mean ε, and the sunlight is AM1.5G. The sphere is far smaller than the wavelength, and a value for a range is a mean over photon energy.", "The lowest plasmon is taken as the first energy at which ε₁ rises through zero with an ε₂ under 2, or under 5 if that zero is sharp. The strongest peak of energy loss can lie far higher. Over 8 eV ε₁ often grazes zero, so the plasmon can be many eV wide, and another zero could have counted. Its energy hasn't been tested against measurement."], "structure": {"cell": {"a": 14.672, "b": 4.096, "c": 5.911, "beta": 110.57}, "sites": [["Pd", "4i", 0.0862, 0, 0.4274], ["Pd", "4i", 0.1674, 0, 0.9635], ["Pd", "4i", 0.2976, 0, 0.6909], ["Pd", "4i", 0.4667, 0, 0.1864], ["As", "4i", 0.3246, 0, 0.3132], ["P", "2a", 0, 0, 0]], "relaxed_in": "r²SCAN", "starting_structure": "a calculated one from the Alexandria database"}, "values": {"unscreened_plasma_energy_of_free_electrons_eV": 3.8, "least_unscreened_plasma_energy_over_polarisations_eV": 2.94, "polarisation_of_plasmon_and_onset": "in the direction in which the crystal conducts best", "lowest_plasmon_eV": 16.02, "interband_onset_eV": null, "reflectance_percent": {"450 nm": 46, "550 nm": 52, "633 nm": 57, "650 nm": 57}, "permittivity_at_633_nm": {"ε1": -3.1, "ε2": 20}, "interband_ε2": {"0.5 eV": 54, "0.75 eV": 39, "1 eV": 34, "1.25 eV": 28, "1.5 eV": 25, "2 eV": 19, "3 eV": 12, "5 eV": 7.7}, "plasmonic_quality_−ε1/ε2_at_633_nm": 0.15, "colour_CIELAB": {"L*": 78, "a*": 2, "b*": 7, "C*": 7}, "sunlight_absorbed_by_an_opaque_piece_percent": 43, "daylight_through_a_10_nm_film_percent": 28, "width_of_hyperbolic_range_eV": 0.0, "absorption_of_a_small_sphere_in_water_um2_per_um3": {"400 to 700 nm": 17, "700 to 1350 nm": 5.2}, "mean_interband_ε2_from_800_to_2500_nm": 34}, "ground_state": {"method": "r²SCAN", "program": "dft", "energy_above_hull_meV_per_atom": 28, "magnetic_order": "none"}, "notes_on_the_results": {"notes": ["The free electrons' plasma energy is 3.80 eV (4.2 along b, 4.1 at 21° from c and 2.9 at 42° from a). The plasmon is given for light polarised in the direction in which the crystal conducts best. That polarisation's ε₁ first rises through zero at 2.50 eV, but with an ε₂ of 12 that is too damped to count as a plasmon. The lowest zero that is sharp, or has little loss, is the plasmon at 16.02 eV.", "For light polarised in the direction in which the crystal conducts best, the ε₂ of the transitions between bands is already over 1 at 0.3 eV, the lowest energy that is looked at, so no onset is given. A clear window, in which it stays under 1 just above the plasmon, is looked for only where the plasmon lies under 5 eV.", "At 633 nm, by axis, ε is −6.2 + 19i at 5° from c, −3.3 + 20i along b and 0.24 + 21i nearly perpendicular to the bc plane. Depending on the polarisation, the reflectance runs from 54 to 60%, a contrast of 6 points.", "The absorption of a small sphere of it in water has no strong, clear peak between 0.5 and 5 eV, but rises to 61 μm² per μm³ by 5 eV. The sphere's plasmon needs ε₁ near −3.5 and a small ε₂.", "From 2.26 eV to 4.69 eV, ε₁ is negative for one polarisation and positive for another, and that is the widest of several such stretches. But to count as hyperbolic it has to be larger in size than ε₂ in both, and no such range is 0.05 eV wide. Within that stretch it comes nearest at 3.29 eV, where ε is −1.1 + 12i at 24° from a and 1.1 + 12i along b."]}, "run_times": {"this_property": ["r²SCAN single point with independent-particle optics (11 atoms, 384 k-points, 182 bands, k·p interpolation between the k-points): 72 s on 16 vCPUs (AMD EPYC)."]}}